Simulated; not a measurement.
{"formula": "TiPtZn", "space_group": "P-62m", "property": "magnetic ground state among collinear orders", "method": {"name": "r²SCAN", "program": "dft", "known_error": "On metals with no moment on V to Ni or in an f shell in our tests, it told rightly whether a magnet has a net moment or is an antiferromagnet in 4 of 7, gave moments to 7 of 18 that have no magnetic order, and made weak magnets' moments several times too large. Its competing phases and elements may have used any of our builds. Put on one zero, their energies agreed within 0.13 meV per atom in nine of ten, but about one magnetic run in fifty ended in another state."}, "notes": ["The moments are spins alone, and a site's is that within a sphere whose radius is about 0.4 of its atom's shortest bond.", "The values with spin–orbit coupling rest on a further run, with no atom moved and the spins started along c. All the others leave it out.", "r²SCAN can give a metal moments that are too large, or that the real one lacks, and can choose the wrong order."], "caution": "Some of these results are doubtful; see the notes after them.", "structure": {"cell": {"a": 7.408, "c": 2.837}, "sites": [["Ti", "3f", 0.3711, 0, 0], ["Pt", "1a", 0, 0, 0], ["Pt", "2d", "1/3", "2/3", 0.5], ["Zn", "3g", 0.7037, 0, 0.5]], "relaxed_in": "r²SCAN", "starting_structure": "a calculated one from the Alexandria database"}, "values": {"magnetic_order": "ferromagnetic", "kind_of_order_is_decided_in_this_method": false, "net_moment_μB_per_formula_unit": 0.52, "magnetisation_T": 0.13, "site_moments_μB": {"Ti": 0.41}, "spin_polarisation_at_fermi_level_percent": -4, "with_spin_orbit": {"sizes_of_spin_moments_μB": {"Ti": 0.45}, "net_spin_moment_μB_per_formula_unit": 0.57}, "without_it_on_the_same_k_points": {"sizes_of_spin_moments_μB": {"Ti": 0.46}, "net_spin_moment_μB_per_formula_unit": 0.58}, "list_of_orders": [{"order": "spins opposed in none of the Ti–Ti pairs at 2.84 Å, 2/3 at 4.05 Å and none at 4.76 Å", "energy_meV_per_magnetic_atom": -0.6}, {"order": "parallel spins", "energy_meV_per_magnetic_atom": 0}, {"order": "spins opposed in none of the Ti–Ti pairs at 2.84 Å, 2/3 at 4.05 Å and 2/3 at 4.76 Å", "energy_meV_per_magnetic_atom": 0.8}, {"order": "spins opposed in half of the Ti–Ti pairs at 2.84 Å, none at 4.05 Å and none at 4.76 Å (0.3 μB on Ti)", "energy_meV_per_magnetic_atom": 23}]}, "ground_state": {"method": "r²SCAN", "program": "dft", "energy_above_hull_meV_per_atom": 34}, "notes_on_the_results": {"notes": ["By their coarse meshes of k-points, the list's energies can be several meV off.", "The polarisation is averaged over about 0.1 eV, and is negative since it favours the minority spin.", "The crystal lies 34 meV per atom above another structure of this formula, one built by analogy with a form of TiNiZn, in space group Cmcm.", "The magnetic order is undecided, since the lowest states are too close to rank with confidence. One of them has a net moment of 0.2 μB per formula unit, and the values are for another.", "No state is clearly lower than this one, of those found from eight collinear starts. The list's distances and energies, per Ti, are from rougher runs with fewer k-points, on the structure relaxed from parallel spins. With the two compared states relaxed and with the full k-points, the best other state (spins opposed in none of the pairs at 2.84 Å, 2/3 at 4.05 Å and 2/3 at 4.76 Å) lies 0.1 meV per Ti lower. That is so slight that parallel spins are shown by convention. The list leaves out the state without moments, which lies at +32."]}}